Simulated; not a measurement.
{"subject": "A step of wet etching: the Ge–H bond of Ge(GeH₃)₃–H, attacked in water by water, helped by NH₃, with 3 further water molecules", "context": "The cluster is a free molecule that stands for one site of germanium, with no lattice to hold it. The etchant is met in ammonia and the SC-1 clean. Clusters and etchants are crossed systematically, so this needn't be a workable etch, and one step's rate isn't a film's etch rate.", "cluster_smiles": "[GeH3][Ge:1]([GeH3])([GeH3])[H:2]", "etchant_smiles": "[OH2:3].N", "numbered_atoms": "1 is the centre, 2 leaves it, and 3 or an atom like it attacks. Protons on N, O, S and halogens are free to move, so the names are of the starting forms.", "total_charge": 0, "method": {"search": "A learned potential (OrbMol-v2), with a correction for the solvent that we fitted to DFT, searched at random for the complexes, intermediates and saddles, with protons passing directly or by way of the other molecules. It kept only paths on which the named etchant breaks the named bond, though a water may bind the centre too, and which leave the cluster's other bonds whole. So an attack by another of the molecules, on another bond or on a capping group may be faster. Most of that search ran on a quicker network that we taught to copy the potential, which then refined the lowest. All structures are closed shells, so no path by way of radicals, or of the solid's own electrons and holes, was searched.", "structures_and_vibrations": "B3LYP-D4 in PySCF, in a C-PCM continuum of water with SMD's radii (but at least 2 Å for metals), then converged the lowest candidates, followed each saddle downhill to both its ends by relaxations in short steps, and gave the vibrations, by differences of its forces. Its basis is def2-SVP on H to F, and def2-TZVP on heavier atoms without the main groups' f functions, with diffuse functions on N, chalcogens and halogens. Every structure, vibration and energy here is from DFT or beyond. ", "energies": "Final energies are single points by PySCF, in the def2-TZVPD basis with density fitting, in SMD's continuum of water at 25 °C, with SMD18's radii for Br and I and at least 2 Å for each metal. Elements past Kr have def2's scalar-relativistic core potentials, and there is no other relativity, no spin–orbit coupling and no counterpoise correction. The second continuum is C-PCM, with 1.2 times the van der Waals radii (1.32 Å for H, and at least 2.4 Å for metals) and no surface tensions. The values in a vacuum are on the same structures. There most ions with two or more negative charges don't bind their last electrons, which only the basis holds in. CCSD(T) is a composite estimate of its basis limit in a vacuum, with ωB97M-V's solvation energy added: Hartree–Fock in quadruple zeta, MP2's correlation extrapolated from triple and quadruple zeta (both by PySCF), and Psi4's DLPNO-CCSD(T) less its local MP2 in triple zeta, with its normal cut-offs, but for a tight one on pairs and looser ones on triples. The bases are jun-cc-pV(n+d)Z for H, B to F and Al to Cl, cc-pwCVnZ for the d block, and aug-cc-pwCVnZ less its highest diffuse shell for the heavier p block, with core potentials from Cu on. The d block's outer cores and the heavier p block's d shells are correlated, and other cores are frozen. On 14 small reactions of ours, the local approximation was 0.014 eV (0.6% of their mean size) from canonical CCSD(T) on average, and at most 0.04 eV (3%), and bound every complex a little too weakly.", "charges_and_bond_orders": "Charges, Wiberg's bond orders (both in intrinsic atomic orbitals) and frontier levels are ωB97M-V's in SMD. Atoms are numbered by their lines in that point's own structure, and angles are in degrees.", "free_energies": "A free energy adds to each method's energy the zero-point and thermal terms of a rigid rotor and harmonic oscillator, with Grimme's free-rotor entropy for soft modes, at 1 mol/L. Each state is the lowest arrangement that was found for it, with no symmetry number or entropy of conformers, so values are for one bond. Changes of conformer and of hydrogen bonds, the moves of protons away from an intermediate's centre or within the reactants' and products' complexes, and a metal's uptake of water are all taken to be fast.", "barriers_and_rates": "The barrier is the largest rise in free energy along the path, from the separate reactants, their complex, or any intermediate that is reached before that rise's top. B3LYP-D4, with estimated thermal terms, judges which minima off the path are so reached. But where such a minimum seemed deep enough to raise the barrier, and its way in lay within about 30 kJ/mol of that top, ωB97M-V at 25 °C settles it for all methods. Every method's barrier is along the path that is lowest by ωB97M-V, which needn't be its own lowest. Rates are Eyring's, with no tunnelling or recrossing. The continuum is that of pure water at 25 °C at every temperature, which is a rough stand-in for a hot or concentrated bath, and its own entropy is counted in the energy. Bringing molecules together costs a gas's entropy here, so a barrier from the separate reactants probably grows too fast with temperature, by roughly 15 kJ/mol in 100 K, and these rates give no reliable activation energy."}, "known_errors": "These calculations missed their check against measurements, in every method. On 31 measured rates of molecules in water, ωB97M-V's barriers are 13 kJ/mol (17%) off on average, which is over a hundredfold in rate. It orders 49 of 53 clearly different pairs of molecules' rates rightly, but its differences are about as far off as the measured ones are large. Against 19 etch rates of Si, Ge and their compounds, each taken as one site's barrier, it's 27 kJ/mol (30%) off, and orders only 16 of 21 clear pairs rightly, so it doesn't predict selectivities. Its 22 activation energies are 30 kJ/mol (51%) too low on average. No molecule tested an oxidation, fluoride's attack on Si, or any bond of Si or Ge but Si–O, and nothing tested HfO₂, ZrO₂, a low-k film or any III–V compound but AlN. For bonds of Ge, ωB97M-V rightly makes SiGe slower than Si in TMAH, but with a barrier 40 kJ/mol (46%) too high. That of Ge in H₂O₂ is 57 (83%) too high, which wrongly makes it slower than Si there, though it really etches far faster. Water's own path also runs in such a bath, so a barrier above water's doesn't mean that this etchant slows the step. In our own tests, three new searches in place of the one, with an earlier and less thorough way of following them up, moved 102 barriers by 4 kJ/mol (6%) on average, 13 of them by over 10, and by at most 26. Converging and vibrating the structures again in a triple-zeta basis on every atom moved 21 smaller cases' barriers by 1.2 kJ/mol (1.4%) on average, and by at most 4. The forces leave out the grid's response. Adding it, on a finer grid, moved 34 structures' free energies by 0.3 kJ/mol on average (0.4% of a typical barrier), and by at most 3.", "separate_reactants": {"about": "The zero of every level is the cluster alone at 1 mol/L, and the etchant together with its waters at 1 mol/L, each in the continuum.", "cluster": {"centre": "Ge2", "centre's_charge": 0.02, "centre's_neighbours": [{"atoms": "Ge2–H8", "group": "H, which leaves", "length_ang": 1.548, "bond_order": 0.96, "charge": -0.07}, {"atoms": "Ge2–Ge1", "group": "GeH₃", "length_ang": 2.437, "bond_order": 0.99, "charge": 0.28, "angle_from_the_leaving_atom": 109}, {"atoms": "Ge2–Ge3", "group": "GeH₃", "length_ang": 2.438, "bond_order": 0.99, "charge": 0.28, "angle_from_the_leaving_atom": 109}, {"atoms": "Ge2–Ge4", "group": "GeH₃", "length_ang": 2.438, "bond_order": 0.99, "charge": 0.28, "angle_from_the_leaving_atom": 109}], "highest_filled_eV": -9.278, "lowest_empty_eV": 1.232}, "etchant_with_its_waters": {"molecules": "NH₃ + 4 H₂O", "highest_filled_eV": -10.638, "imaginary_modes_counted_as_real_per_cm": ["34i"]}}, "mechanism": "direct: no adduct of the new group was found to lie on the path", "lowest_path_found": [{"point": "the reactants' complex", "molecules": "Ge₄H₁₀ + NH₃ + 4 H₂O", "free_energy_at_25_C_kJ_per_mol": {"ωB97M-V": 25.1, "PBE0-D3(BJ)": 23.5, "r²SCAN-D4": 25.5, "LC-ωPBE-D3(BJ)": 22.8, "ωB97M-V in C-PCM": 46.1}, "energy_without_thermal_terms_by_ωB97M-V_kJ_per_mol": -33.2, "centre": "Ge2", "centre's_charge": 0.02, "centre's_neighbours": [{"atoms": "Ge2–H5", "group": "H, which leaves", "length_ang": 1.55, "bond_order": 0.96, "charge": -0.07}, {"atoms": "Ge2–Ge1", "group": "GeH₃", "length_ang": 2.441, "bond_order": 0.99, "charge": 0.28, "angle_from_the_leaving_atom": 107}, {"atoms": "Ge2–Ge3", "group": "GeH₃", "length_ang": 2.438, "bond_order": 0.99, "charge": 0.28, "angle_from_the_leaving_atom": 107}, {"atoms": "Ge2–Ge4", "group": "GeH₃", "length_ang": 2.437, "bond_order": 0.99, "charge": 0.27, "angle_from_the_leaving_atom": 107}]}, {"point": "saddle 1", "what": "Between the two ends of its descents, Ge2–O8 forms, Ge2–H5 breaks and H23 moves from N7 to H5.", "unstable_mode_per_cm": "1217i", "that_mode_mostly_changes": ["H5–H23", "N7–H23"], "free_energy_at_25_C_kJ_per_mol": {"ωB97M-V": 150.2, "PBE0-D3(BJ)": 136.1, "r²SCAN-D4": 126.9, "LC-ωPBE-D3(BJ)": 146.9, "ωB97M-V in C-PCM": 159.2}, "energy_without_thermal_terms_by_ωB97M-V_kJ_per_mol": 104.7, "centre": "Ge2", "centre's_charge": 0.32, "centre's_neighbours": [{"atoms": "Ge2–H5", "group": "H₂, which leaves", "length_ang": 2.01, "bond_order": 0.29, "charge": -0.29}, {"atoms": "Ge2–Ge1", "group": "GeH₃", "length_ang": 2.435, "bond_order": 0.97, "charge": 0.28, "angle_from_the_leaving_atom": 81}, {"atoms": "Ge2–Ge3", "group": "GeH₃", "length_ang": 2.438, "bond_order": 0.96, "charge": 0.28, "angle_from_the_leaving_atom": 84}, {"atoms": "Ge2–Ge4", "group": "GeH₃", "length_ang": 2.438, "bond_order": 0.96, "charge": 0.28, "angle_from_the_leaving_atom": 84}, {"atoms": "Ge2–O8", "group": "OH", "length_ang": 1.999, "bond_order": 0.47, "charge": -0.84, "hydrogen_bonds_accepted": 2, "angle_from_the_leaving_atom": 176}], "other_changing_bonds": [{"atoms": "H5–H23", "length_ang": 1.041, "bond_order": 0.41}, {"atoms": "N7–H23", "length_ang": 1.289, "bond_order": 0.45}], "other_imaginary_modes_counted_as_real_per_cm": ["35i", "17i"]}, {"point": "the products' complex", "molecules": "Ge₄H₁₀O + NH₃ + H₂ + 3 H₂O", "free_energy_at_25_C_kJ_per_mol": {"ωB97M-V": 29.5, "PBE0-D3(BJ)": 32.6, "r²SCAN-D4": 23.7, "LC-ωPBE-D3(BJ)": 30.6, "ωB97M-V in C-PCM": 41.0}, "energy_without_thermal_terms_by_ωB97M-V_kJ_per_mol": -4.5, "centre": "Ge2", "centre's_charge": 0.43, "centre's_neighbours": [{"atoms": "Ge2–H5", "group": "H₂, which leaves", "length_ang": 4.762, "bond_order": 0, "charge": -0.01}, {"atoms": "Ge2–Ge1", "group": "GeH₃", "length_ang": 2.441, "bond_order": 0.97, "charge": 0.27}, {"atoms": "Ge2–Ge3", "group": "GeH₃", "length_ang": 2.445, "bond_order": 0.96, "charge": 0.27}, {"atoms": "Ge2–Ge4", "group": "GeH₃", "length_ang": 2.446, "bond_order": 0.96, "charge": 0.26}, {"atoms": "Ge2–O8", "group": "OH", "length_ang": 1.851, "bond_order": 0.72, "charge": -0.82, "hydrogen_bonds_accepted": 2}], "imaginary_modes_counted_as_real_per_cm": ["16i"]}], "barrier": {"at_25_C_kJ_per_mol": {"ωB97M-V": 150.2, "PBE0-D3(BJ)": 136.1, "r²SCAN-D4": 126.9, "LC-ωPBE-D3(BJ)": 146.9, "ωB97M-V in C-PCM": 159.2}, "range_over_the_methods_kJ_per_mol": 32.3, "that_range_as_percent_of_ωB97M-V's_barrier": 22, "by_ωB97M-V_it_runs": "from the separate reactants to saddle 1", "its_parts_by_ωB97M-V_kJ_per_mol": {"energy_in_a_vacuum": 158.1, "the_continuum": -53.4, "zero_point_energy": -8.4, "thermal_enthalpy": 1.2, "minus_T_times_entropy": 52.7}, "the_same_rise_by_the_structures'_B3LYP-D4_kJ_per_mol": 144.3}, "rates": [{"celsius": 25, "barrier_by_ωB97M-V_kJ_per_mol": 150.2, "log10_of_the_rate_per_second_with_1_mol_per_L_of_etchant": {"ωB97M-V": -13.5, "PBE0-D3(BJ)": -11.1, "r²SCAN-D4": -9.4, "LC-ωPBE-D3(BJ)": -13.0, "ωB97M-V in C-PCM": -15.1}, "log10_of_the_dilute_rate_constant_from_the_separate_reactants_by_ωB97M-V_L_per_mol_s": -13.5}, {"celsius": 80, "barrier_by_ωB97M-V_kJ_per_mol": 160.6, "log10_of_the_rate_per_second_with_1_mol_per_L_of_etchant": {"ωB97M-V": -10.9, "PBE0-D3(BJ)": -8.8, "r²SCAN-D4": -7.4, "LC-ωPBE-D3(BJ)": -10.4, "ωB97M-V in C-PCM": -12.2}}], "net_reaction": {"about": "That bond's reaction with the neutral reagent, between separate molecules in the continuum with no explicit water, each at 1 mol/L but for water, which is pure. Against eight measured equilibria, ωB97M-V's net reactions are 28 kJ/mol (109%) too favourable for the four in which HF replaces a borate's OH, and 6 (47%) off on average for the rest.", "smiles": "O + [GeH3][GeH]([GeH3])[GeH3] >> [H][H] + [OH][Ge]([GeH3])([GeH3])[GeH3]", "free_energy_at_25_C_kJ_per_mol": {"ωB97M-V": 9.2, "PBE0-D3(BJ)": 14.6, "r²SCAN-D4": 3.7, "LC-ωPBE-D3(BJ)": 13.9, "CCSD(T)": 12.6, "ωB97M-V in C-PCM": 7.8}, "energy_without_thermal_terms_by_ωB97M-V_kJ_per_mol": 23.7}, "other_saddles_or_held_points": {"about": "These are the structures' own B3LYP-D4 energies, with no thermal terms, above the reactants' complex. None is on the paths above.", "list": [{"between": ["the reactants' complex", "a side reaction's product"], "is_a_saddle": false, "energy_kJ_per_mol": 114.5, "changing_bonds_ang": ["Ge–Ge 4.00"]}, {"between": ["the products' complex", "an intermediate with the bond broken and a new group on the centre"], "is_a_saddle": true, "energy_kJ_per_mol": 123.1, "changing_bonds_ang": ["H–H 1.08", "O–H 1.18"]}, {"between": ["the reactants' complex", "an intermediate with the bond broken and a new group on the centre"], "is_a_saddle": false, "energy_kJ_per_mol": 140.7, "changing_bonds_ang": ["Ge–H 3.11"]}, {"between": ["an intermediate with the bond broken and a new group on the centre", "an adduct"], "is_a_saddle": false, "energy_kJ_per_mol": 141.3, "changing_bonds_ang": ["Ge–H 3.11"]}]}, "starts_in_the_search": 9940, "series": ["Ge–H, with H or GeH₃ on the centre, in which what changes is the number of GeH₃ groups on the centre", "Ge–H, with OH or GeH₃ on the centre, in which what changes is the number of GeH₃ groups on the centre", "Ge–H, with F or GeH₃ on the centre, in which what changes is the number of GeH₃ groups on the centre", "Ge–H, with SiH₃ or GeH₃ on the centre, in which what changes is the number of GeH₃ groups on the centre", "M–H with three M′H₃ groups, in which what changes is the elements M and M′", "Ge(GeH₃)₃–H with each etchant"], "structures_ang": {"the separate cluster": ["Ge -1.952 -0.707 1.010", "Ge -0.328 0.468 -0.377", "Ge 1.312 1.591 1.034", "Ge 0.790 -1.099 -1.873", "H -2.678 0.264 1.966", "H -1.239 -1.776 1.866", "H -3.017 -1.417 0.147", "H -1.069 1.530 -1.226", "H 0.633 2.601 1.985", "H 2.067 0.556 1.895", "H 2.350 2.356 0.183", "H 1.827 -0.380 -2.762", "H 1.528 -2.177 -1.052", "H -0.224 -1.810 -2.795"], "the reactants' complex": ["Ge -1.260 -0.469 -3.231", "Ge 0.721 0.594 -2.278", "Ge 0.172 2.734 -1.249", "Ge 1.875 -0.880 -0.719", "H 1.700 0.876 -3.447", "O -1.515 -2.724 -0.133", "N 1.722 1.452 2.305", "O -0.470 -2.753 2.520", "O -0.557 0.058 2.758", "O -2.122 -0.140 0.527", "H -1.539 0.092 -4.644", "H -1.059 -1.994 -3.356", "H -2.510 -0.216 -2.367", "H 1.392 3.317 -0.501", "H -0.971 2.572 -0.225", "H -0.279 3.763 -2.308", "H 3.258 -0.295 -0.351", "H 1.075 -1.072 0.578", "H 2.098 -2.268 -1.358", "H -0.834 -2.726 -0.822", "H -1.734 -1.767 0.003", "H 0.295 0.595 2.614", "H 1.646 2.023 1.460", "H 2.508 0.815 2.155", "H -0.460 -1.782 2.662", "H -0.983 0.440 3.540", "H -1.558 0.005 1.328", "H 1.995 2.082 3.063", "H -1.820 0.516 -0.119", "H -0.785 -2.848 1.596"], "saddle 1": ["Ge 0.968 -0.378 -1.933", "Ge 0.151 -0.080 0.342", "Ge -0.670 -2.036 1.543", "Ge 0.974 1.824 1.622", "H 1.959 -0.860 0.746", "O -2.916 1.338 -3.660", "N 2.980 -1.318 2.789", "O -1.620 0.683 -0.188", "O -2.882 -0.909 -1.928", "O -1.339 2.792 -1.807", "H -0.030 0.089 -3.013", "H 1.280 -1.871 -2.178", "H 2.282 0.413 -2.116", "H -0.115 -2.068 2.985", "H -0.212 -3.331 0.836", "H -2.213 -2.052 1.625", "H -0.100 2.926 1.767", "H 2.208 2.443 0.928", "H 1.405 1.387 3.040", "H -2.950 0.503 -3.143", "H -2.357 1.922 -3.101", "H 3.629 -0.567 3.041", "H 2.420 -1.066 1.656", "H 3.497 -2.201 2.746", "H 2.261 -1.391 3.515", "H -2.155 0.885 0.595", "H -2.417 -0.353 -1.240", "H -2.210 -1.539 -2.229", "H -1.420 2.033 -1.162", "H -0.409 2.783 -2.079"], "the products' complex": ["Ge -2.038 -0.197 -2.128", "Ge -0.574 1.089 -0.657", "Ge -1.781 2.630 0.809", "Ge 1.274 2.143 -1.862", "H 1.469 -2.268 2.032", "O 0.276 -3.706 -1.056", "N 1.168 0.945 2.689", "O 0.196 -0.188 0.439", "O -1.358 -2.367 0.826", "O 2.075 -1.528 -0.982", "H -2.677 0.748 -3.167", "H -1.234 -1.281 -2.872", "H -3.164 -0.880 -1.324", "H -0.800 3.473 1.650", "H -2.654 3.585 -0.030", "H -2.695 1.839 1.768", "H 1.986 1.114 -2.768", "H 2.308 2.710 -0.866", "H 0.759 3.298 -2.746", "H 0.956 -3.000 -1.131", "H -0.366 -3.327 -0.416", "H 0.605 0.698 3.507", "H 2.131 0.672 2.902", "H 1.156 1.965 2.622", "H 1.429 -1.008 -0.435", "H 0.575 0.231 1.286", "H -2.218 -2.141 0.440", "H -0.819 -1.538 0.735", "H 2.168 -1.012 -1.797", "H 1.847 -2.701 2.530"]}, "run_times": ["search by a learned potential (OrbMol-v2) plus a model of solvation (30 atoms): 899 s on 32 vCPUs (AMD EPYC).", "convergence of saddles, with the descents to their ends, by B3LYP-D4 in C-PCM water, in PySCF, 5 runs (30 atoms): 724 to 1,916 s each on 16 vCPUs (AMD EPYC, Intel Xeon).", "relaxation of the lowest candidates by B3LYP-D4 in C-PCM water, in PySCF, 2 runs (30 atoms): 733 to 834 s each on 16 vCPUs (AMD EPYC, Intel Xeon).", "vibrations by B3LYP-D4 in C-PCM water, in PySCF, 3 runs (30 atoms): 914 to 1,178 s each on 32 vCPUs (AMD EPYC, Intel Xeon).", "def2-TZVPD single points in PySCF, in four functionals in SMD water, and in ωB97M-V also in C-PCM and a vacuum, 5 runs (30 atoms): 591 to 883 s each on 8 vCPUs (AMD EPYC, Intel Xeon).", "search by a learned potential (OrbMol-v2) plus a model of solvation, 3 runs (14 to 16 atoms): 23 to 433 s each on 16 vCPUs (AMD EPYC).", "relaxation of the lowest candidates by B3LYP-D4 in C-PCM water, in PySCF, 2 runs (14 to 15 atoms): 34 to 80 s each on 8 vCPUs (AMD EPYC, Intel Xeon).", "vibrations by B3LYP-D4 in C-PCM water, in PySCF, 2 runs (14 to 15 atoms): 192 to 257 s each on 16 vCPUs (AMD EPYC).", "relaxation of the lowest candidates by B3LYP-D4 in C-PCM water, in PySCF, 3 runs (2 to 16 atoms): 12 to 155 s each on 4 vCPUs (AMD EPYC).", "vibrations by B3LYP-D4 in C-PCM water, in PySCF, 3 runs (2 to 16 atoms): 4 to 267 s each on 4 vCPUs (AMD EPYC).", "search by a learned potential (OrbMol-v2) plus a model of solvation, 2 runs (2 to 3 atoms): 10 to 13 s each on 4 vCPUs (AMD EPYC).", "def2-TZVPD single points in PySCF, in four functionals in SMD water, and in ωB97M-V also in C-PCM and a vacuum, 5 runs (2 to 16 atoms): 5 to 275 s each on 4 vCPUs (AMD EPYC)."]}